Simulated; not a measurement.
{"formula": "KGe", "space_group": "I4_1/acd", "property": "orbital make-up of the electronic states", "method": {"name": "r²SCAN, with Löwdin's projections of the states", "program": "our DFT code", "known_error": "In our tests on 61 crystals, our DFT code and VASP agreed within 0.05 eV on a centre and 1 point on a share nine times in ten, but another choice of orbitals often changes a share by 10 to 60% of itself, and typically moves a centre by 0.1 eV, or by 0.3 for an early metal's d and 0.7 for a metal's p."}, "notes": ["Our DFT code projects the states on free atoms' orbitals, made orthogonal by Löwdin's method, and our own script averages over energy, so counts and shares are approximate.", "A shell's centre is the mean energy of the middle 80% of its filled states, over all its element's atoms, and its marks are the means around their 10% and 90% points. Its count includes its share of the bonds, so a formally empty shell has one too.", "Energies are from the valence-band top, and states are counted down to −17 eV. A shell may have gaps between its marks, so its centre is a mean and needn't be a level. Weight in a distant band can pull a mark far out, and the centre too.", "The shares of the highest filled and the lowest empty state are means over any states that are degenerate with them. Those within 0.3 eV can differ, since a flatter band nearby can outweigh that state.", "The remaining notes are on the crystal's structure and ground state.", "A real form can lie above another if it is made at high pressure or temperature. DFT can also misrank two forms, as r²SCAN puts rutile above anatase, and hcp Co above bcc.", "The gap in r²SCAN is typically 20 to 30% too narrow, by our tests."], "caution": "Some of these results are doubtful; see the notes after them.", "values": {"filled_shells": {"K 3p": {"electrons_per_atom": 6.0, "centre_eV": -15.01, "lower_mark_eV": -15.2, "upper_mark_eV": -14.8}, "Ge 4s": {"electrons_per_atom": 1.6, "centre_eV": -7.0, "lower_mark_eV": -11.0, "upper_mark_eV": -3.4}, "Ge 4p": {"electrons_per_atom": 3.0, "centre_eV": -1.58, "lower_mark_eV": -7.0, "upper_mark_eV": -0.4}}, "shares_within_0.3_eV_of_the_valence_band_top_percent": {"Ge 4p": 93, "Ge 4s": 2, "the rest": 5}, "shares_within_0.3_eV_of_the_conduction_band_bottom_percent": {"Ge 4p": 31, "Ge 4s": 13, "the rest": 56}, "shares_of_the_highest_filled_state_percent": {"Ge 4p": 96, "the rest": 3}, "shares_of_the_lowest_empty_state_percent": {"Ge 4p": 19, "Ge 4s": 17, "the rest": 64}}, "structure": {"origin_choice": 2, "cell": {"a": 10.717, "c": 17.425}, "sites": [["K", "16e", 0.1404, 0, 0.25], ["K", "16f", 0.1222, 0.3722, 0.125], ["Ge", "32g", 0.0627, 0.1474, 0.4268]], "relaxed_in": "r²SCAN", "starting_structure": "a calculated one from the Materials Project"}, "ground_state": {"method": "r²SCAN", "program": "our DFT code", "energy_above_hull_meV_per_atom": 10, "magnetic_order": "none"}, "notes_on_the_results": {"notes": ["The highest energy at which K 3p holds most of the states is −14.76 eV, and the next band begins 3.65 eV above that.", "The rest of the states lies in shells that aren't named, such as most elements' outer s, or in no orbital, as between the atoms. At the conduction-band bottom it is so large that the named shells are a poor description. Most metals' empty p shells aren't projected on, so their neighbours' counts and shares take in part of that weight.", "The remaining notes are on the crystal's structure and ground state.", "The crystal lies 10 meV per atom above another structure of this formula, a measured one (COD 8102917) in space group P-43n."]}, "run_times": {"this_property": ["Our DFT code, r²SCAN single point with density of states (32 atoms, 3×3×3 k-mesh, 7×7×7 k-mesh for the density of states): 82 s on 16 vCPUs (AMD EPYC)."]}}